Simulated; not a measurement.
{"fragment": "C2H4", "formula": "C2H4", "covered_by": "CH*, 4 in the cell, or 4.0 a nm²", "face": "Rh(111)", "about": "Part of a network of reactions for the thermal atomic layer deposition of Rh on itself. The slab was cut from the crystal at rev-vdW-DF2's lattice (a = 3.811 Å), and is 6.6 Å thick, with its lowest 50% of atoms held. In rev-vdW-DF2's tests of this slab with Cl, CO and an adatom, a finer k-mesh than the energies' moved an energy of adsorption by up to 0.01 eV (0.6%), a wider cell (where the site was the same) by 0.04 eV (2.1%), and more held layers by 0.06 eV (3.0%), where the percentages are of those energies' mean size. The clean slab has no moment in rev-vdW-DF2, but r²SCAN+rVV10 has a magnetic state that is 3 meV an atom lower, which isn't used.", "method": "Plane-wave PAW DFT in our DFT code. rev-vdW-DF2 made the structures and vibrations, from starts that learned potentials proposed, and r²SCAN+rVV10, optB88-vdW and RPBE are single points on those structures. optB88-vdW is close kin to rev-vdW-DF2, so their agreement shows little. RPBE has no dispersion, so it binds large fragments too weakly, to the slab and to each other. A star marks what is adsorbed. Energies are electronic, with no zero-point energy unless they say so. PET-MAD ran with D3 dispersion. The slab is Rh64, with its lowest 32 atoms held, in a cell of 1.01 nm² by 22.5 Å, with a dipole correction. Its k-mesh is 2×2 shifted for structures and 3×3 shifted for energies, which are extrapolated from a Gaussian smearing of 0.2 eV. Each energy had a search for lower electronic states. rev-vdW-DF2's also tested for a magnet, and the other methods have spin only where it found one. In a bond or a structure the slab's atoms are marked (s) and the layer's (l), and z is from the slab's highest atom under the layer alone. Atoms count as bonded within 1.22 times the sum of their covalent radii plus 0.1 Å, and hollows of different stacking aren't told apart. Wavenumbers are with the slab held still, so by the reduced mass the stretch of a bond to one of its atoms is too low, by up to about half where that atom is much the lighter. The layer is held still too, so the stretch of a heavy atom's bond to one of its light atoms can be several times too low. The layer's copies are spectators, and whatever the equation names is added to them. Every structure has that same count, which stay whole on the slab but are arranged anew, and its energy is taken against the layer alone, as its own search arranged it, which needn't be the lowest way. What is added can squeeze the spectators into the rest of a small cell, which can cost more than on a wide face at this coverage. Only a metal atom that is added, bare or in a complex, may bond to spectators, and not if one of its ligands is their like. Any other bond to one counts as another species, and so as another step. Whether such a layer would form, or last at a process's temperature, isn't tested here.", "the_layer_alone_in_rev-vdW-DF2": {"copies_by_their_bonds": {"C to 3 Rh": 4}}, "known_errors": ["Against 9 binding energies of H, O and small molecules on Ru, Rh and Ir, derived from measurements, the mean absolute error was 0.33 eV (29% of the mean size) in rev-vdW-DF2, 0.49 (43%) in r²SCAN+rVV10, 0.33 (29%) in optB88-vdW and 0.29 (25%) in RPBE. In rev-vdW-DF2, all of them were too strong. RPBE's error is mostly that of NH₃ and two alkanes, which it binds too weakly or not at all. In rev-vdW-DF2, 7 differences between them of over 0.2 eV (0.61 on average) were 25% off, and 100% had the right sign. So rev-vdW-DF2 missed our pass mark (0.2 eV and 25%, with differences under 50% off and 85% right in sign). Trends between faces are barely tested. No measured case had a halogen, a precursor or a large ligand, or was on Mo or a compound.", "That check is of clean faces. Among spectators only two values were checked, water's binding among O on Ru and CO's barrier to burning among O on Rh (with 0.44 of a layer, against the measured 0.5), and the mean absolute error was 0.18 eV (20% of the mean size) in rev-vdW-DF2, 0.33 (37%) in r²SCAN+rVV10, 0.18 (21%) in optB88-vdW and 0.27 (30%) in RPBE. These are too few for a pass.", "A lower arrangement may exist. A fragment that is no step's reactant has seldom had such a start.", "Of 161 random states and tops on covered faces, a search twice as long from another seed found one lower by over 0.1 eV for 29 (18%), by 1.12 eV at most, and only a higher one for 25. It found one for 1 of the 2 that had none.", "In 14 random cases with no spin in the narrower cells, VASP's r²SCAN+rVV10 gave the saddles' heights over their two ends within 0.008 eV of this program's on average (1.0% of their mean size), and 0.04 eV at worst."], "search": "The learned potential PET-MAD relaxed 56 starts, and then 32 changes to the lowest. Another learned potential relaxed the lowest again. DFT relaxed 5 of the proposed structures.", "reaction": "C2H4(g) → C2H4*", "its_energy_eV": {"covered": {"rev-vdW-DF2": -1.07, "r²SCAN+rVV10": -1.29, "optB88-vdW": -1.04, "RPBE": -0.25, "range": "1.04 eV, 114% of their mean size (0.25 eV without RPBE)", "signs": "agree"}, "clean": {"rev-vdW-DF2": -1.26, "r²SCAN+rVV10": -1.49, "optB88-vdW": -1.23, "RPBE": -0.51}}, "rise_from_the_clean_face_eV": {"rev-vdW-DF2": 0.19, "r²SCAN+rVV10": 0.21, "optB88-vdW": 0.19, "RPBE": 0.26, "range": "0.07 eV, 33% of their mean size (0.02 eV without RPBE)", "signs": "agree"}, "in_rev-vdW-DF2": {"bonded": "C to 1 Rh (×2)", "bonded_on_the_clean_face": "C to 1 Rh (×2)", "bonds_to_the_slab_Å": {"C1–Rh(s)": [2.18], "C4–Rh(s)": [2.16]}, "own_bonds_Å": {"C1–H2": 1.09, "C1–H3": 1.1, "C1–C4": 1.41, "C4–H5": 1.09, "C4–H6": 1.09}, "bader_charge_e": -0.04, "bader_charges_e": {"C1": -0.11, "H2": 0.04, "H3": 0.03, "C4": -0.09, "H5": 0.04, "H6": 0.04}, "work_function_eV": {"the_layer_alone": 4.77, "with_it": 4.41}, "wavenumbers_cm-1": "62 100 139 320 416 648 796 850 904 934 1172 1175 1390 1454 2970 3019 3050 3108", "to_the_nearest_spectators_Å": ["H5–C(l) 2.68", "H6–C(l) 3.32", "C1–C(l) 4.80"], "structure_Å": "C1 0.00 0.00 2.15; H2 0.98 0.40 2.41; H3 -0.83 0.70 2.29; C4 -0.24 -1.39 2.25; H5 0.55 -2.06 2.57; H6 -1.26 -1.75 2.45; Rh(s) 0.02 -0.90 0.16; C(l) 2.78 -2.49 1.15; C(l) -3.95 -0.25 1.20; C(l) 1.41 4.49 1.17"}, "run_times": ["a search for a fragment's layers with the learned potential PET-MAD (104 atoms): 814 s on 16 vCPUs (AMD EPYC).", "anneals by molecular dynamics, and relaxations with a learned potential, and not DFT (72 atoms): 100 s on one shared H100.", "relaxations with a learned potential, and not DFT, 2 runs (72 to 78 atoms): 1 to 2 s each on one shared H100.", "rev-vdW-DF2 relaxation of a slab in our DFT code, 9 runs (72 to 78 atoms): 33 to 286 s each on 16 vCPUs (AMD EPYC, Intel Xeon).", "rev-vdW-DF2 single point on a slab in our DFT code, with a search for lower electronic states, 3 runs (72 to 78 atoms): 57 to 452 s each on 16 vCPUs (AMD EPYC, Intel Xeon).", "a search for a fragment's poses with the learned potential PET-MAD (70 atoms): 97 s on 16 vCPUs (AMD EPYC).", "a search for a fragment's poses among spectators with the learned potential PET-MAD (78 atoms): 147 s on 16 vCPUs (AMD EPYC).", "r²SCAN+rVV10 single point on a slab in our DFT code, with a search for lower electronic states, 2 runs (72 to 78 atoms): 156 to 613 s each on 16 vCPUs (AMD EPYC, Intel Xeon).", "optB88-vdW single point on a slab in our DFT code, with a search for lower electronic states, 2 runs (72 to 78 atoms): 43 to 47 s each on 16 vCPUs (AMD EPYC).", "RPBE single point on a slab in our DFT code, with a search for lower electronic states, 2 runs (72 to 78 atoms): 34 to 46 s each on 16 vCPUs (AMD EPYC).", "rev-vdW-DF2 force constants of an adsorbate by finite differences in our DFT code (78 atoms): 1,335 s on 16 vCPUs (AMD EPYC)."]}